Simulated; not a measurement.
{"formula": "Zn3BeO4", "space_group": "Pmn2_1", "property": "Seebeck coefficient against doping and temperature", "of": {"carriers": "holes"}, "method": {"name": "Boltzmann equation at a constant relaxation time, on r²SCAN's bands with spin–orbit coupling", "program": "The DFT code and BoltzTraP2 26.3.1"}, "notes": ["BoltzTraP2 interpolated the bands from 113 k-points that symmetry leaves distinct, and misses further points near the edges by about 1 meV.", "Each mass is that of one parabolic band with as many holes and the same conductivity or Seebeck coefficient.", "The values without an axis are for grains of all orientations side by side.", "While one sign of carrier conducts, the coefficient depends on how the relaxation time changes with energy, and not on its length. The second set of values has scattering in proportion to the density of states, which in doped crystals missed measurements by more, nearly always falling short, and sometimes had the wrong sign.", "Doping only moves the Fermi level in the static crystal's bands, which is crude at 10²¹ per cm³. Phonon drag and polarons are left out, and whether the crystal can be so doped or so heated isn't calculated.", "The remaining notes are on the crystal's structure and ground state.", "The gap of an oxide of Zn, Cd, In or tetravalent Sn in r²SCAN is often half the real one."], "caution": "Some of these results are doubtful; see the notes after them.", "structure": {"cell": {"a": 6.163, "b": 5.35, "c": 5.011}, "sites": [["Zn", "2a", 0, 0.1536, 0], ["Zn", "4b", 0.2476, 0.3283, 0.4979], ["Be", "2a", 0, 0.8273, 0.4966], ["O", "2a", 0, 0.1199, 0.6066], ["O", "2a", 0, 0.8229, 0.1689], ["O", "4b", 0.2231, 0.6817, 0.6047]], "relaxed_in": "r²SCAN", "starting_structure": "a calculated one from the Alexandria database"}, "values": {"net_doping_per_cm3": [1e+18, 1e+19, 1e+20, 1e+21], "seebeck_coefficient_microvolt_per_K": {"300 K": [586, 390, 213, 101], "600 K": [730, 532, 340, 174], "900 K": [802, 604, 408, 223]}, "seebeck_coefficient_with_scattering_by_density_of_states_microvolt_per_K": {"300 K": [496, 300, 123, 44], "600 K": [622, 424, 234, 91], "900 K": [699, 501, 306, 135]}, "seebeck_coefficient_by_axis_microvolt_per_K": {"a": {"300 K": [553, 356, 177, 92], "600 K": [702, 504, 314, 166], "900 K": [786, 588, 393, 216]}, "b": {"300 K": [632, 436, 250, 98], "600 K": [744, 546, 350, 169], "900 K": [804, 606, 408, 219]}, "c": {"300 K": [627, 430, 248, 117], "600 K": [761, 563, 368, 190], "900 K": [822, 624, 426, 236]}}, "conductivity_over_relaxation_time_1e18_per_ohm_m_s": {"300 K": [0.015, 0.15, 1.4, 11], "600 K": [0.012, 0.12, 1.2, 11], "900 K": [0.01, 0.1, 1.0, 9.7]}, "conductivity_over_relaxation_time_by_axis_1e18_per_ohm_m_s": {"a": {"300 K": [0.026, 0.25, 2.1, 12], "600 K": [0.015, 0.15, 1.5, 12], "900 K": [0.012, 0.12, 1.2, 11]}, "b": {"300 K": [0.011, 0.11, 1.2, 12], "600 K": [0.011, 0.11, 1.1, 11], "900 K": [0.01, 0.1, 1.0, 9.6]}, "c": {"300 K": [0.0086, 0.086, 0.87, 9.4], "600 K": [0.0091, 0.091, 0.92, 9.4], "900 K": [0.0089, 0.089, 0.89, 8.8]}}, "fermi_level_below_the_valence_band_top_eV": {"300 K": [-0.11, -0.05, 0.02, 0.13], "600 K": [-0.29, -0.17, -0.05, 0.1], "900 K": [-0.51, -0.33, -0.15, 0.05]}, "conductivity_mass_in_electron_masses": {"300 K": [1.8, 1.9, 2.0, 2.5], "600 K": [2.4, 2.4, 2.4, 2.6], "900 K": [2.7, 2.7, 2.8, 2.9]}, "seebeck_mass_in_electron_masses": {"300 K": [2.1, 2.1, 2.3, 3.7], "600 K": [3.1, 3.1, 3.2, 3.8], "900 K": [3.6, 3.6, 3.7, 3.9]}, "highest_power_factor_over_relaxation_time_1e10_W_per_m_K2_s": {"300 K": 12, "600 K": 32, "900 K": 48}, "doping_at_that_power_factor_per_cm3": {"300 K": 1e+21, "600 K": 1e+21, "900 K": 1e+21}, "seebeck_coefficient_at_that_power_factor_microvolt_per_K": {"300 K": 101, "600 K": 174, "900 K": 223}, "gap_of_these_bands_eV": 2.21}, "ground_state": {"method": "r²SCAN", "program": "dft", "energy_above_hull_meV_per_atom": 23, "magnetic_order": "none"}, "notes_on_the_results": {"notes": ["The bands have a gap of 2.21 eV, against a gap of 2.22 eV without spin–orbit coupling.", "Within 0.3 eV of their top, the valence bands have maxima at Γ (one valley), at Γ (one valley, 0.08 eV lower) and at Γ (one valley, 0.16 eV lower).", "The highest power factor is sought among the dopings of 10¹⁷ to 10²¹ per cm³ that give the coefficient the carriers' own sign, and leave the Fermi level within 0.5 eV of the gap. At 300, 600 and 900 K it is still rising at one of those limits.", "The remaining notes are on the crystal's structure and ground state.", "Learned potentials relaxed some other structures of this formula and put them higher, and DFT didn't calculate them, so one may still be lower."], "on_the_method": {"known_error": "In our only tests with gaps over 1 eV in r²SCAN, on three oxides and TiCoSb, whose gaps reach 2.2 eV, it fell short of all 14 measured coefficients, typically by a third."}}, "run_times": {"this_property": ["r²SCAN+SOC single point with band energies, 3 runs (16 atoms, 72 k-points): from 26 s (bands at 29 k-points) to 31 s (bands at 54 k-points) on 16 vCPUs (AMD EPYC), summing to 86 s.", "BoltzTraP2, band interpolation and Boltzmann transport (16 atoms, 18 bands, 113 irreducible k-points): 13 s on 4 vCPUs (Intel Xeon).", "BoltzTraP2, band interpolation and search for valleys (16 atoms, 18 bands, 113 irreducible k-points): 4 s on 4 vCPUs (Intel Xeon).", "Together these used 24 vCPU-minutes."]}}